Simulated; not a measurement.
{"material": "amorphous Sn₅₇In₃₅Zn₈ oxide", "nominal_atomic_percent": {"In": 12.75, "O": 63.57, "Sn": 20.77, "Zn": 2.91}, "how_its_cells_were_made": "The learned potential PET-MAD-S 1.6 cooled 6 melts of about 99 atoms (starting temperature 3400 to 3900 K) at 76 to 86 K/ps, with its pressure corrected to DFT's, to 45% of their starting temperature, and then to 300 K in a few ps. VASP, in r²SCAN+rVV10 without spin, then relaxed each glass's atoms and volume at 0 K. Springs kept the hot anions from pairing. So fast a quench leaves more disorder than a real glass has, and the composition may really crystallise or unmix.", "cells": 6, "density": {"method": "The volume that VASP's r²SCAN+rVV10 gave after the learned potential's quench.", "known_error": "It was 4% from the measured density (root mean square) in 45 oxide glasses and dense films.", "g_per_cm3": 6.61}, "thermal_conductivity": {"method": "Calculated by the harmonic theory of Allen and Feldman, in r²SCAN+rVV10 without spin, by our plane-wave PAW DFT code. That relaxed each cell's atoms again at its volume, to 0.003 eV/Å, and found its force constants by perturbation theory, at 500 eV and Γ. They were interpolated to 4×4×4 wavevectors, with the long-ranged forces of the Born charges. A mode's diffusivity sums its couplings to the others by the heat flux, and we gave that sum's delta function a Gaussian's standard deviation of 0.99 to 1.1 meV, which is four spacings of the lower half of the modes. The modes have Bose–Einstein statistics, and the structure is frozen at every temperature. Anharmonicity, the long free paths of sound waves, any electrons' heat and a film's interfaces are left out.", "known_error": "It usually reads low, and it failed its check on films. For about 55 bulk oxide glasses at room temperature, it gave a median 0.8 of the measured value, and 0.65 to 1.1 for eight in ten. About a quarter of those were measured as diffusivities, which we multiplied by our own heat capacities. For 19 oxide and nitride films the median was 0.8 too, but that range was 0.5 to 1.6, and it predicted the changes between one laboratory's films no better than assuming none. In–Zn and In–Ga–Zn oxides read 0.45 to 0.75, and no oxide of Hf or Zr could be checked. Other temperatures are nearly unchecked, and the cold values can be much lower still, as Si₃N₄'s was at 100 K.", "numerical_tests": "In tests on three to fourteen oxide cells each, other k-points, a higher cutoff or HSE06 moved the value at 300 K by under 2%. Twice the atoms moved Al₂O₃'s by 2%, and SiO₂'s by −1 ± 8%. VASP's force constants, with our own sum, agreed within 3% in two cells.", "cautions": ["Some of these results are doubtful; see the notes after them."], "at_300_k_w_per_m_k": 0.81, "its_standard_error_over_the_cells": 0.02, "by_cell_at_300_k_w_per_m_k": {"1": 0.818, "2": 0.759, "3": 0.821, "4": 0.757, "5": 0.898, "6": 0.806}, "thermal_diffusivity_at_300_k_mm2_per_s": 0.328, "by_temperature_w_per_m_k": {"100 K": 0.448, "150 K": 0.592, "200 K": 0.692, "250 K": 0.761, "300 K": 0.81, "400 K": 0.869, "500 K": 0.902, "600 K": 0.921}, "notes_on_the_results": {"cautions": ["In cell 3, the Bragg reflections are near or over our limit for a glass, so there may be some crystalline order.", "In cells 4 and 5, some interpolated modes away from Γ are imaginary, and are left out."]}}, "minimum_thermal_conductivity": {"method": "Cahill and Pohl's formula, for comparison, with the speeds of sound from Voigt's averages of VASP's r²SCAN+rVV10 elastic constants. For those a learned potential proposed how the ions follow a strain.", "known_error": "For about 75 oxides and nitrides, the value at 300 K was a median 1.0 times the measured one, and 0.7 to 1.6 for eight in ten. Such cells' Young's moduli average about a fifth under the measured ones, so the speeds are probably a tenth low.", "longitudinal_and_transverse_speeds_km_per_s": [5.05, 2.51], "at_300_k_w_per_m_k": 0.91, "at_high_temperature_w_per_m_k": 1.0}, "thermodynamics": {"method": "Our harmonic sums over the same r²SCAN+rVV10 modes of our DFT code, at constant volume.", "known_error": "They weren't checked against measurements. They leave out anharmonicity, expansion, the glass transition and the configurational entropy.", "heat_capacity_j_per_g_k": {"100 K": 0.163, "150 K": 0.239, "200 K": 0.298, "250 K": 0.342, "300 K": 0.373, "400 K": 0.414, "500 K": 0.437, "600 K": 0.45}, "vibrational_entropy_at_300_k_j_per_k_and_mole_of_atoms": 21.0, "zero_point_energy_mev_per_atom": 65.2}, "vibrations": {"method": "Our sums over the same harmonic r²SCAN+rVV10 modes and Allen–Feldman diffusivities of our DFT code, with the cells pooled. A participation ratio is 1 where all atoms share a mode's energy equally.", "known_error": "They weren't checked against measurements. In four cells of various glasses, VASP's wavenumbers agreed within about 5 cm⁻¹ (root mean square). So small a cell describes the lowest band poorly, and overstates a localised mode's participation ratio.", "columns": ["per cent of the modes", "their mean diffusivity in mm²/s", "per cent of the conductivity at 300 K", "their mean participation ratio at Γ", "per cent of the infrared intensity at Γ, by the Born charges of every cell"], "by_wavenumber_per_cm": {"0 to 50": [1.9, 0.845, 6.2, 0.16, 0.3], "50 to 100": [8.2, 0.5, 16.1, 0.28, 1.3], "100 to 150": [11.2, 0.438, 18.8, 0.32, 2.2], "150 to 200": [9.7, 0.392, 14.3, 0.37, 4.5], "200 to 250": [9.2, 0.312, 10.4, 0.39, 6.3], "250 to 300": [7.9, 0.246, 6.7, 0.38, 7.7], "300 to 350": [5.9, 0.209, 4.0, 0.3, 9.3], "350 to 400": [5.8, 0.212, 3.7, 0.26, 11.9], "400 to 450": [6.0, 0.248, 4.2, 0.26, 11.2], "450 to 500": [6.3, 0.259, 4.2, 0.26, 12.7], "500 to 550": [6.1, 0.263, 3.8, 0.25, 9.4], "550 to 600": [5.8, 0.23, 2.9, 0.24, 8.6], "600 to 650": [5.5, 0.214, 2.3, 0.21, 6.1], "650 to 700": [4.8, 0.179, 1.5, 0.17, 4.4], "700 to 750": [3.5, 0.099, 0.5, 0.1, 2.4], "750 to 800": [1.9, 0.045, 0.1, 0.05, 1.5], "800 to 850": [0.3, 0.013, 0.0, 0.03, 0.2]}}, "dielectric_response": {"method": "Perturbation theory in r²SCAN+rVV10 by our DFT code, on a shifted 2×2×2 mesh, with the ions' part from the harmonic modes at Γ. One soft mode can dominate that part in a cell, so these are medians over every cell.", "known_error": "These weren't themselves checked against measurements. In 356 oxide cells both constants were a median 2% above those of a method in VASP, whose static constant erred by about 25% against measured oxides. That one was 1.6 to 1.8 times too high for five of nine films with much La or Zr, and only 0.4 to 0.6 of the four highest measured constants, those of Nb₂O₅, SrTa₂O₆, LaLuO₃ and a bismuth borate.", "electronic_dielectric_constant": 4.36, "static_dielectric_constant": 17.1, "mean_born_charges_e": {"In": 3.32, "O": -2.1, "Sn": 4.06, "Zn": 2.22}}, "run_times": ["r²SCAN+rVV10 relaxation, perturbation theory with a field and Allen–Feldman sums in our DFT code, 6 runs (96 to 104 atoms): 512 to 784 s each on 16 vCPUs (AMD EPYC)."]}